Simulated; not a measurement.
{"formula": "Rb2TbScTe4", "space_group": "P2/m", "property": "point defect", "of": {"defect": "Ce on Tb's site"}, "method": {"name": "HSE06 supercell at one k-point, with the atoms held where r²SCAN+rVV10 left them after a search in PBEsol, and corrected for its size", "program": "VASP 6.6.1, with our DFT code for the band gap and the permittivities, and pydefect 0.10.1 for the correction", "known_error": "Levels of a 4f shell weren't checked against measurement, but in r²SCAN Eu's lay 1.1 and 2.9 eV nearer the valence band, in two crystals, than an empirical model of spectra puts them."}, "notes": ["Charges from +1 to −1 were calculated, in a supercell of 48 atoms whose images lie 9.8 Å apart. There, at one mean-value k-point, away from Γ, VASP relaxed eleven defect structures with PBEsol, and then, with r²SCAN+rVV10, the best at each charge that the defect held. A relaxation stops, often at its first step in the second functional, once it is predicted to gain under 4 meV more in the first or 8 meV in the second, and that gain is counted. One that runs out of steps may have up to 50 meV left. The size correction (after Kumagai and Oba) uses a static permittivity of 7.8 to 15.7 by axis.", "Where Ce has a partly filled d or f shell, its levels are less sure, since its structures and spins come from semilocal functionals, and a hybrid too can misplace such a shell. Spin–orbit coupling is left out, though it is strong in the f shell of Ce.", "Only the nearest neighbours are listed, so longer bonds may be left out.", "The remaining notes are on the crystal's structure and ground state.", "Tb is calculated as trivalent, with its 4f electrons held in the core, so their moment and levels are left out. Its PAW file is pslibrary's, regenerated with an added f projector that was set by agreement with VASP.", "The gap in r²SCAN+rVV10 is typically 20 to 30% too narrow, by our tests."], "values": {"host_band_gap_eV": 1.72, "stable_charges": [0], "transition_levels": []}, "structure": {"cell": {"a": 7.626, "b": 4.399, "c": 8.792, "beta": 106.77}, "sites": [["Rb", "1a", 0, 0, 0], ["Rb", "1e", 0.5, 0.5, 0], ["Tb", "1f", 0, 0.5, 0.5], ["Sc", "1g", 0.5, 0, 0.5], ["Te", "2m", 0.2438, 0, 0.6996], ["Te", "2n", 0.2789, 0.5, 0.3059]], "relaxed_in": "r²SCAN+rVV10", "starting_structure": "a calculated one from the Alexandria database"}, "ground_state": {"method": "r²SCAN+rVV10", "program": "our DFT code", "energy_above_hull_meV_per_atom": 8, "magnetic_order_without_4f_moments": "none"}, "notes_on_the_results": {"notes": ["VASP then ran HSE06 on two of the defect's structures and on the perfect cell, with the atoms held. Those are the states that were stable in r²SCAN or might become so, with any other spin that lay lowest in PBEsol but that neither of the two could hold, and the hybrid hasn't tested any other charge. The valence-band top is the perfect cell's highest level, moved by r²SCAN's step from its k-point to the true top, and the gap of 1.7 eV is HSE06's by our DFT code. Spin–orbit coupling is left out, and may narrow that gap by up to a few tenths of an eV. The 4f electrons of Tb are held in the core, so any band edge, level or trapping that they would bring is left out.", "The defect is neutral at every Fermi level, with no level found in the gap. No positive state was found to be stable in the gap (though the crossing (+1/0) lies only 0.50 eV inside the valence band). No negative state was found to be stable in the gap.", "Counting from the valence-band top, the study from r²SCAN+rVV10's energies, in the same gap, has (+1/0) at 0.25 eV.", "At a charge of 0, with one unpaired electron and 98% of the atoms' spin on one Ce, it has 6 Te at 3.16 Å, where Tb had 6 Te at 3.08 Å."]}, "run_times": {"this_property": ["Our DFT code, r²SCAN single point, 2 runs (8 atoms): 7 s (36 k-points) and 17 s (140 k-points) on 4 vCPUs (Intel Xeon).", "Our DFT code, r²SCAN single point with band energies (8 atoms, 36 k-points, bands at 96 k-points): 14 s on 16 vCPUs (Intel Xeon).", "Our DFT code, r²SCAN single point with band energies, 2 runs (8 atoms): 12 s (36 k-points, bands at 21 k-points) and 13 s (72 k-points, bands at 4 k-points) on 4 vCPUs (Intel Xeon).", "Our DFT code, HSE06 single point with band energies (8 atoms, 48 k-points, bands at 1 k-point): 1.9 min on 16 vCPUs (Intel Xeon).", "Our DFT code, r²SCAN DFPT Γ-point phonons, permittivity and Born charges with their ground state (8 atoms, 80 k-points, 384-point k-mesh for the field's response in a reduced basis, 672-point k-mesh for the sum of the electric susceptibility): 9.0 min on 16 vCPUs (Intel Xeon).", "pydefect, finite-size charge corrections, 12 runs: 2 to 3 s each on 4 vCPUs (AMD EPYC), summing to 29 s.", "Its runs, timed or not, include those on the perfect crystal, and the semilocal search for the defect's structures."]}}